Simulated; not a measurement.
{"formula": "BiIn2SbTe4", "space_group": "P2/m", "property": "Bader charges", "method": {"name": "r²SCAN+rVV10, with Bader's analysis of the density", "program": "our DFT code", "known_error": "In our tests on over 100 crystals, our DFT code's and VASP's mean charges of an element differed by 0.01 e in the median, and by about 0.3 e at most, in perchlorates, where our DFT code's match a calculation with all the electrons."}, "notes": ["A Bader charge is not an oxidation state: in a salt it's usually smaller, and in an alloy it also counts how the atoms share the space.", "Our own script averages the atoms' charges, and gives any maximum of the density on a bond between two like atoms of a non-metal or metalloid to those atoms.", "Electrons between the atoms, as in an electride, count as an atom's unless the density has a maximum there.", "The values leave out spin–orbit coupling."], "caution": "The crystal's structure or ground state is in some doubt; see the notes after the results.", "structure": {"cell": {"a": 7.767, "b": 4.486, "c": 7.802, "beta": 109.41}, "sites": [["Bi", "1a", 0, 0, 0], ["In", "1f", 0, 0.5, 0.5], ["In", "1g", 0.5, 0, 0.5], ["Sb", "1e", 0.5, 0.5, 0], ["Te", "2m", 0.2565, 0, 0.7588], ["Te", "2n", 0.252, 0.5, 0.2438]], "relaxed_in": "r²SCAN+rVV10", "starting_structure": "a calculated one from the Alexandria database"}, "values": {"mean_charges_e": {"Bi": 0.7, "In": 0.55, "Sb": 0.54, "Te": -0.59}, "mean_basin_volumes_Å3": {"Bi": 27.9, "In": 26.0, "Sb": 27.1, "Te": 37.3}}, "ground_state": {"method": "r²SCAN+rVV10", "program": "our DFT code", "energy_above_hull_meV_per_atom": 84, "magnetic_order": "none"}, "notes_on_the_results": {"notes": ["The remaining notes are on the crystal's structure and ground state.", "The ground state's bands, in r²SCAN+rVV10, touch or overlap only slightly, and that functional can close a real gap.", "Spin–orbit coupling takes the ground state's density of states at the Fermi level from 0.04 to 0.09 per eV per atom."]}, "run_times": {"this_property": ["Our DFT code, r²SCAN+rVV10 single point with Bader charges (8 atoms, 336 k-points): 18 s on 16 vCPUs (AMD EPYC)."]}}